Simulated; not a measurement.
{"formula": "La3O3S", "space_group": "R-3", "property": "Raman spectrum", "method": {"name": "harmonic modes at Γ, from force constants, Born charges and Raman tensors by perturbation theory in r²SCAN, with Placzek's formula for a powder's areas at 532 nm and 300 K, off resonance", "program": "The DFT code, with our own scripts for the modes, their symmetries and their areas", "known_error": "In our tests on 40 insulators, half of 110 measured Raman lines were met within 1.4%, and nine in ten within 7%."}, "notes": ["Strongest means of largest area. Widths aren't calculated, and a narrow line may stand taller.", "Only a few kinds of bond are examined in naming a mode's motion, so it may also stretch others."], "caution": "Some of these results are doubtful; see the notes after them.", "structure": {"cell": {"a": 7.016, "c": 20.788}, "sites": [["La", "18f", 0.0003, 0.3334, 0.26], ["O", "18f", 0.0007, 0.6684, 0.6235], ["S", "6c", 0, 0, 0.1667]], "relaxed_in": "r²SCAN", "starting_structure": "a calculated one from the Alexandria database"}, "values": {"lines_allowed_by_symmetry": 14, "strongest_line_cm-1": null, "strongest_line_percent_of_area": null, "strongest_line_efficiency_1e-9_per_cm_per_sr": null, "total_efficiency_1e-9_per_cm_per_sr": null, "lines": [{"frequency_cm-1": 97, "symmetry": "Eg", "area_percent_of_strongest": null, "kinetic_energy_and_motion": "La 98%"}, {"frequency_cm-1": 110, "symmetry": "Eg", "area_percent_of_strongest": null, "kinetic_energy_and_motion": "La 98%"}, {"frequency_cm-1": 128, "symmetry": "Ag", "area_percent_of_strongest": null, "kinetic_energy_and_motion": "La 96%"}, {"frequency_cm-1": 146, "symmetry": "Ag", "area_percent_of_strongest": null, "kinetic_energy_and_motion": "La 100%"}, {"frequency_cm-1": 179, "symmetry": "Eg", "area_percent_of_strongest": null, "kinetic_energy_and_motion": "La 90%"}, {"frequency_cm-1": 184, "symmetry": "Ag", "area_percent_of_strongest": null, "kinetic_energy_and_motion": "La 96%"}, {"frequency_cm-1": 205, "symmetry": "Eg", "area_percent_of_strongest": null, "kinetic_energy_and_motion": "S 86%"}, {"frequency_cm-1": 225, "symmetry": "Ag", "area_percent_of_strongest": null, "kinetic_energy_and_motion": "S 78%, O 21%"}, {"frequency_cm-1": 239, "symmetry": "Ag", "area_percent_of_strongest": null, "kinetic_energy_and_motion": "O 75%, S 22%; stretches La–O"}, {"frequency_cm-1": 277, "symmetry": "Eg", "area_percent_of_strongest": null, "kinetic_energy_and_motion": "O 95%; stretches La–O"}, {"frequency_cm-1": 337, "symmetry": "Eg", "area_percent_of_strongest": null, "kinetic_energy_and_motion": "O 98%; stretches La–O"}, {"frequency_cm-1": 367, "symmetry": "Ag", "area_percent_of_strongest": null, "kinetic_energy_and_motion": "O 99%; stretches La–O"}, {"frequency_cm-1": 378, "symmetry": "Ag", "area_percent_of_strongest": null, "kinetic_energy_and_motion": "O 97%; stretches La–O"}, {"frequency_cm-1": 443, "symmetry": "Eg", "area_percent_of_strongest": null, "kinetic_energy_and_motion": "O 96%; stretches La–O"}], "optical_modes_by_where_symmetry_allows_them": {"Raman": "7Ag + 7Eg", "infrared": "6Au + 6Eu"}, "mean_electronic_permittivity": 7.59}, "ground_state": {"method": "r²SCAN", "program": "dft", "energy_above_hull_meV_per_atom": 20, "magnetic_order": "none"}, "notes_on_the_results": {"notes": ["In r²SCAN the least direct gap is only 0.55 eV, under our limit of 0.7 eV, below which a response of third order depends strongly on the gap, and may not be converged. So the lines' areas are unsettled, and nothing that rests on them counts as a value.", "By the unsettled areas, the line of largest area, at 128 cm⁻¹ and of symmetry Ag, has an efficiency of 36116 × 10⁻⁹ per cm and steradian, and 45% of the area of all the lines. Together, they have 80137 × 10⁻⁹ per cm and steradian.", "In the vibration at 128 cm⁻¹, with the largest move of an atom taken as 0.1 Å, the first-order changes of length include −0.02 to +0.04 Å for La–O (2.41 to 2.43 Å long) and −0.06 to +0.02 Å for La–S (3.04 Å long).", "With a least direct gap of only 0.55 eV in r²SCAN, the Raman strengths are rough, and in our test a gap of 1.2 eV gave ZnO the wrong strongest line. They grow fast as a gap narrows, so any error in the gap shows in them, and a laser of 2.33 eV that is near the real gap, or above it, gives other strengths, by resonance.", "A separate calculation of its harmonic spectrum, by frozen waves, found no imaginary mode at its own wavevectors.", "The remaining notes are on the crystal's structure and ground state.", "In r²SCAN, a gap as narrow as this crystal's is often half the real one, or less."]}, "run_times": {"this_property": ["r²SCAN DFPT Γ-point phonons, permittivity and Born charges with their ground state (14 atoms, 162 k-points, further k-points of its own for the field's response): 74 s on 16 vCPUs (AMD EPYC).", "r²SCAN DFPT Raman tensors and χ⁽²⁾ with their ground state (14 atoms, 4×4×4 k-mesh, 6×6×6 k-mesh for the density and further k-points of its own for the field's response): 6.8 min on 16 vCPUs (Intel Xeon).", "Together these used 2.1 vCPU-hours."]}}